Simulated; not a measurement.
{"formula": "GaAs", "space_group": "F-43m", "property": "a dopant's or impurity's charge states, levels and formation energy", "of": {"defect": "B on As's site"}, "series": ["Guests on As's site in GaAs (F-43m)", "B on As's site in different crystals"], "results": {"r²SCAN": {"method": {"name": "r²SCAN supercell at one k-point, searched from several starting structures in PBEsol, corrected for its size, and set against HSE06's band edges, with the energies of the states that are stable or nearly so from a larger supercell of 128 atoms at four k-points", "program": "VASP 6.6.1 for the supercells and the alignment of the band edges, and our DFT code for the host's permittivities, gap in HSE06 and competing phases, with our own scripts for the search, the relaxations and the size correction", "known_error": "As it's run here, against 16 measured levels of s and p elements on a site (12 in Si or Ge), this method was 0.09 eV off on average, or 7% of the gap (34% at worst), where guessing mid-gap is 31% off. That passed our mark. It gave no value for 2 more. The tests of the method as it's run here weren't blind: the calculation, and our rules for which values count, were refined after results on those cases had been seen, though nothing was fitted to them. Formation energies were checked only for 8 interstitial 3d metals in Si, and were 0.43 eV (16%) from measured ones on average, and mostly too low.", "formation_energies": "They are VASP's, all lowered by 0.01 eV, which is our DFT code's difference from it on single points at a charge of −2, each with its own elements. That is because VASP's PAW files here are lighter."}, "values": {"host_band_gap_in_HSE06_eV": 1.36, "stable_charges": [0, -1, -2], "further_charges_may_be_stable": true, "transition_levels": [{"charges": "0/-1", "rests_on": "a hydrogen-like model with r²SCAN's band mass", "above_valence_band_eV": 0.03, "below_conduction_band_eV": 1.33, "kind": "shallow acceptor"}, {"charges": "-1/-2", "rests_on": "a hydrogen-like model with r²SCAN's band mass", "above_valence_band_eV": 0.12, "below_conduction_band_eV": 1.24, "kind": "shallow acceptor"}], "formation_energy_with_fermi_level_at_valence_band_top_eV": {"0": 2.73, "-1": 2.76, "-2": 2.88}, "formation_energy_with_fermi_level_in_mid_gap_eV": 1.52, "growth_for_these_energies": {"favours_the_defect": "most", "chemical_potentials_from_elements_at_0_K_eV": {"B": -0.09, "As": -0.9}, "in_equilibrium_with": ["elemental Ga", "solid B₆As from the Materials Project"]}}, "bader_charges": {"method": "Bader's partition of r²SCAN's density in our DFT code, on VASP's structures and spins, in units of e. They are usually much smaller than formal charges.", "by_the_cell's_charge": {"−2": {"guest": -0.71, "atom_that_it_replaces": -0.77, "nearest_neighbours": [{"element": "Ga", "count": 4, "mean_charge": 0.68, "in_the_perfect_crystal": 0.77}]}}}, "second_code": {"method": "Our DFT code repeated the stable states in r²SCAN as single points on VASP's structures and spins, with its own PAW files and its own energies of the elements. It then searched each for a lower electronic state, with the spin free and the atoms held. The structures, the band edges, any change in a larger supercell and any hydrogen-like estimate are taken from the first calculation, so those aren't checked.", "formation_energy_from_the_elements_in_mid_gap": {"VASP_eV": 2.34, "dft_eV": 2.33, "difference_as_percent": -0.4}, "search_by_charge": {"−2": "It found no state more than 0.05 eV lower."}}}, "HSE06": {"method": {"name": "HSE06 supercell at one k-point, with the atoms relaxed from where r²SCAN left them after a search in PBEsol, and corrected for its size, with r²SCAN's changes of energy in a larger supercell of 128 atoms at four k-points", "program": "Our DFT code, after the semilocal runs in VASP 6.6.1, with our own scripts for the search, the relaxations and the size correction", "known_error": "As it's run here, against 18 measured levels of s and p elements on a site (13 in Si or Ge), this method was 0.08 eV off on average, or 9% of the gap (36% at worst), and mostly too high, where guessing mid-gap is 32% off. That passed our mark. The tests of the method as it's run here weren't blind: the calculation, and our rules for which values count, were refined after results on those cases had been seen, though nothing was fitted to them."}, "values": {"host_band_gap_eV": 1.36, "stable_charges": [0, -1, -2], "further_charges_may_be_stable": true, "transition_levels": [{"charges": "0/-1", "above_valence_band_eV": null, "below_conduction_band_eV": null}, {"charges": "-1/-2", "below_conduction_band_eV": 0.94, "doubt": "Its hole may be widely spread, which in so small a cell makes it too deep"}]}}, "DD-RSH-CAM": {"method": {"name": "DD-RSH-CAM supercell at one k-point, with the atoms relaxed from where r²SCAN left them after a search in PBEsol, and corrected for its size, with r²SCAN's changes of energy in a larger supercell of 128 atoms at four k-points", "program": "Our DFT code, after the semilocal runs in VASP 6.6.1, with our own scripts for the search, the relaxations and the size correction", "known_error": "As it's run here, against 16 measured levels of s and p elements on a site (13 in Si or Ge), this method was 0.10 eV off on average, or 10% of the gap (42% at worst), and mostly too high, where guessing mid-gap is 31% off. That passed our mark. It gave no value for 2 more. The tests of the method as it's run here weren't blind: the calculation, and our rules for which values count, were refined after results on those cases had been seen, though nothing was fitted to them."}, "values": {"host_band_gap_eV": 1.57, "stable_charges": [0, -1, -2], "further_charges_may_be_stable": true, "transition_levels": [{"charges": "0/-1", "above_valence_band_eV": null, "below_conduction_band_eV": null}, {"charges": "-1/-2", "below_conduction_band_eV": 1.08, "doubt": "Its hole may be widely spread, which in so small a cell makes it too deep"}]}}}, "formation_energy_from_the_elements_in_mid_gap": {"about": "The guest comes from its element at 0 K, and any atom that it replaces returns to its own, so no compound limits their chemical potentials. The Fermi level is in the middle of HSE06's gap, and each method has its own lowest charge there. The elements have r²SCAN's structures and magnetic orders in each method, but for weak moments and moves worth under 0.05 eV, and any change that r²SCAN found in a larger supercell is added in each. Unless it's noted otherwise, the r²SCAN and rev-vdW-DF2 values are VASP's, shifted by our DFT code's difference from it on single points in r²SCAN. The HSE06 value comes from the same code and supercells as its levels, with no dispersion forces. The rev-vdW-DF2 value comes from single points in VASP on r²SCAN's structures and spins, at each charge within 0.5 eV of the lowest in r²SCAN. HSE06's and rev-vdW-DF2's formation energies haven't been checked against measurements.", "r²SCAN": {"program": "VASP, shifted towards our DFT code", "charge": -2, "energy_eV": 2.33}, "HSE06": {"program": "our DFT code", "charge": -2, "energy_eV": 2.49, "by_charge_with_fermi_level_at_valence_band_top_eV": {"−1": 3.43, "−2": 3.85}}, "rev-vdW-DF2": {"program": "VASP, shifted towards our DFT code", "charge": -2, "energy_eV": 1.91}, "agreement": {"on_the_sign": "they agree", "spread_eV": 0.58, "spread_as_percent_of_the_mean_size": 26}}, "explaining_quantities": {"about": "These are for the first supercell, and the charges that came out stable, except those whose energy is only an estimate. Each functional relaxes from the last one's structure, and stops once it's predicted to gain under 8 meV more (16 in r²SCAN, after its first step), so distances may be a few hundredths of an Å off its own minimum, or still the last one's. One k-point can split bonds that should be equal, by as much as 6% for a soft centre in a narrow gap, and so a splitting of that size doesn't show a real distortion. A guest's move off its site may be false too. Orbitals are Kohn–Sham ones at the supercell's one k-point, which misses the band edges, and count from that functional's own valence-band top with no correction for the cell's charge, so they aren't transition levels. The nearest atoms needn't all be bonded.", "host_band_edges_on_r²SCAN's_structure_with_the_mean_potentials_aligned": {"r²SCAN": {"valence_band_top_eV": 0.0, "conduction_band_bottom_eV": 0.93}, "HSE06": {"valence_band_top_eV": -0.17, "conduction_band_bottom_eV": 1.19}}, "host_static_permittivity_in_r²SCAN_principal_values": [13.6, 13.6, 13.6], "r²SCAN": {"moments_and_shares": "within VASP's atomic spheres", "nearest_atoms_of_the_replaced_atom_Å": {"Ga": [2.45, 2.45, 2.45, 2.45]}, "by_charge": {"-2": {"nearest_atoms_Å": {"Ga": [2.09, 2.09, 2.1, 2.1]}, "guest_off_its_site_Å": 0.04, "largest_move_of_a_host_atom_Å": 0.38, "the_cell's_moment_μB": 0, "highest_filled_orbital": {"eV": 0.08, "percent_on_the_guest": 6}, "lowest_empty_orbital": {"eV": 1.93, "percent_on_the_guest": 0}}}}, "HSE06": {"moments_and_shares": "Hirshfeld's and Voronoi's, in our DFT code", "nearest_atoms_of_the_replaced_atom_Å": {"Ga": [2.45, 2.45, 2.45, 2.45]}, "by_charge": {"-1": {"nearest_atoms_Å": {"Ga": [2.09, 2.09, 2.11, 2.11]}, "guest_off_its_site_Å": 0.01, "largest_move_of_a_host_atom_Å": 0.37, "the_cell's_moment_μB": 1, "moment_on_the_guest_μB": 0.09, "highest_filled_orbital": {"eV": -0.03, "percent_on_the_guest": 5}, "lowest_empty_orbital": {"eV": 0.3, "percent_on_the_guest": 9}}, "-2": {"nearest_atoms_Å": {"Ga": [2.09, 2.09, 2.1, 2.1]}, "guest_off_its_site_Å": 0.04, "largest_move_of_a_host_atom_Å": 0.38, "the_cell's_moment_μB": 0, "highest_filled_orbital": {"eV": -0.01, "percent_on_the_guest": 6}, "lowest_empty_orbital": {"eV": 2.37, "percent_on_the_guest": 1}}}}, "DD-RSH-CAM": {"moments_and_shares": "Hirshfeld's and Voronoi's, in our DFT code", "nearest_atoms_of_the_replaced_atom_Å": {"Ga": [2.45, 2.45, 2.45, 2.45]}, "by_charge": {"-1": {"nearest_atoms_Å": {"Ga": [2.09, 2.09, 2.11, 2.11]}, "guest_off_its_site_Å": 0.01, "largest_move_of_a_host_atom_Å": 0.37, "the_cell's_moment_μB": 1, "moment_on_the_guest_μB": 0.09, "highest_filled_orbital": {"eV": -0.01, "percent_on_the_guest": 6}, "lowest_empty_orbital": {"eV": 0.43, "percent_on_the_guest": 9}}, "-2": {"nearest_atoms_Å": {"Ga": [2.09, 2.09, 2.1, 2.1]}, "guest_off_its_site_Å": 0.04, "largest_move_of_a_host_atom_Å": 0.38, "the_cell's_moment_μB": 0, "highest_filled_orbital": {"eV": 0.02, "percent_on_the_guest": 6}, "lowest_empty_orbital": {"eV": 2.43, "percent_on_the_guest": 1}}}}}, "structure": {"host": {"relaxed_in": "r²SCAN", "relaxed_by": "our DFT code", "cell": {"a": 5.668}, "sites": [["Ga", "4a", 0, 0, 0], ["As", "4c", 0.25, 0.25, 0.25]], "starting_structure": "a measured one from the Crystallography Open Database"}, "defect_in_r²SCAN": {"supercell_vectors_Å": [[-8.502, 0.0, 8.502], [0.0, 8.502, 8.502], [-8.502, 8.502, 0.0]], "the_16_nearest_atoms_from_the_guest_by_charge_Å": {"-2": [["Ga", -1.22, 1.17, 1.23], ["Ga", 1.23, 1.17, -1.21], ["Ga", -1.19, -1.25, -1.19], ["Ga", 1.2, -1.24, 1.19], ["As", 0.05, 2.76, -2.79], ["As", -2.79, 2.76, 0.04], ["As", -0.03, 2.76, 2.8], ["As", -2.78, -0.07, -2.78], ["As", 2.81, 2.76, -0.03], ["As", 2.79, -0.07, 2.79], ["As", -2.8, -0.02, 2.81], ["As", 2.81, -0.02, -2.8], ["As", -0.01, -2.83, -2.79], ["As", -2.79, -2.83, -0.01], ["As", 0.02, -2.83, 2.8], ["As", 2.8, -2.83, 0.02]]}}}, "notes": {"on all the methods": ["Charges from 0 to −2 were calculated, in a supercell of 54 atoms whose images lie 12.0 Å apart. There, at one mean-value k-point, away from Γ, VASP relaxed 23 defect structures with PBEsol, and then, with r²SCAN, the best at each charge that the defect held. A relaxation stops, often at its first step in the second functional, once it is predicted to gain under 4 meV more in the first or 8 meV in the second (16 after its first step), and that gain is counted. One that runs out of steps may have up to 50 meV left. The size correction (after Kumagai and Oba) uses a static permittivity of 13.6. Of the structures in PBEsol, 12 began from random distortions, at a charge of −2. Where PBEsol left other forms near the best there, the lowest few were relaxed in r²SCAN too. Last, one in PBEsol began from the best structure of a nearby charge. That stage found no clearly lower state that is counted.", "Only the nearest neighbours are listed, so longer bonds may be left out.", "Every value leaves out spin–orbit coupling, which in r²SCAN narrows the host's gap by 0.11 eV (11%).", "The host was relaxed with its symmetry kept. On a coarser k-mesh that both codes took, VASP's gap with the supercell's PAW files differs from our DFT code's in HSE06 by −0.016 eV (−1.2%), and in DD-RSH-CAM by −0.075 eV (−4.7%). The conduction-band bottom is set by our DFT code's gap, so depths below it from VASP's cells would change by as much against VASP's own.", "DD-RSH-CAM's share of exact exchange comes from the electronic permittivity in r²SCAN, and wasn't made self-consistent. Fitted to the screening in the random-phase approximation on r²SCAN's bands, its inverse range is 1.20 Å⁻¹.", "The search can still miss a lower structure. In 91 settled defects of a random sample, twelve further random starting structures at each charge that they held lowered the least energy at some Fermi level by over 0.1 eV in 11, in r²SCAN's first supercell. The median of those falls was 0.4 eV (17% of the gap), and the largest 1.9 eV. Counting unstable charges too, 27 of 424 states fell by over 0.1 eV. This record's values include no such further random structures.", "To scale any error here, 0.1 eV is 7.4% of this crystal's gap in HSE06. The tests and other runs of ours that the methods' notes cite mostly used earlier builds of the programs."], "on r²SCAN": ["Aligned by the mean electrostatic potential, HSE06's valence-band top lies 0.17 eV below r²SCAN's, and its conduction-band bottom 0.25 eV above r²SCAN's, whose gap is 0.93 eV with the supercell's settings. Unless it is said below, a deep level stays put while those edges move, so its depth changes by that edge's shift.", "With r²SCAN, VASP also relaxed the states that are stable or nearly so in a larger supercell, of 128 atoms whose images lie 16.0 Å apart, and corrected them likewise. That changed their energies by −0.04 eV at −2. In that cell they and the perfect crystal were last relaxed with four k-points in place of one, which by itself changed their energies by up to 0.01 eV. The results include those changes, while the structures are the first cell's. Any other charge takes the change of the nearest one that was repeated. Counting from the valence-band top, the first cell alone gave (0/−1) shallow, about 0.03 eV from the valence-band top by a hydrogen-like model; (−1/−2) shallow, about 0.12 eV from the valence-band top by a hydrogen-like model.", "The level (0/−1) is shallow: no deeper state of its hole was found by a search that began in PBEsol, and a hydrogen-like model with a calculated band mass of 0.41 free-electron masses binds it by roughly 0.03 eV. The level (−1/−2) is shallow: no deeper state of its hole was found by a search that began in PBEsol, and a hydrogen-like model with a calculated band mass of 0.41 free-electron masses binds it by roughly 0.12 eV.", "At a charge of −2, it has 4 Ga at 2.09 Å, where As had 4 Ga at 2.45 Å.", "At a charge of 0 it or the atoms near it can rearrange, but the best such structure that was found misses being stable by 0.79 eV where it comes nearest: it has 4 Ga at 2.11 to 2.37 Å and 1 As at 2.41 Å, where As had 4 Ga at 2.45 Å, and lies 0.6 Å off the site, and one As atom has moved 1.1 Å towards the defect's site.", "No run was made at a positive charge, since the search stops where PBEsol shows no level of the defect's own for more holes, so such a state isn't ruled out.", "The chemical potentials rest on energies at 0 K in r²SCAN, by our DFT code, of the elements, the host and any competing phases, each relaxed within its symmetry and searched for lower magnetic states in small cells. Those phases were picked from lists of known and predicted crystals by earlier calculations and learned potentials' estimates, so one may have been missed. Unmeasured cells that seem to be only the host with a little of the guest weren't counted."], "on HSE06": ["Our DFT code then relaxed the perfect cell and three of the defect's structures in HSE06, on the same lattice. The perfect cell's atoms hardly moved. The valence-band top is the perfect cell's highest level, moved by HSE06's step from its k-point to the true top, and the gap of 1.4 eV is HSE06's by our DFT code.", "A carrier is widely spread in the hybrid. In so small a cell such a hole's exchange with itself and the size correction tend to make its level too deep, and it may really be shallow.", "At each structure's end our DFT code searched for a lower electronic state, with the net spin free. The atoms were held in that search, so it can miss a state that is lower only once they have moved. For the states that count it found none more than 0.03 eV lower.", "With r²SCAN, VASP also relaxed the states that are stable or nearly so in a larger supercell, of 128 atoms whose images lie 16.0 Å apart, and corrected them likewise. That changed their energies by −0.04 eV at −2. In that cell they and the perfect crystal were last relaxed with four k-points in place of one, which by itself changed their energies by up to 0.01 eV. HSE06 wasn't run in that cell, and its energies at those charges are given the same changes. Any other charge takes the change of the nearest one that was repeated.", "As the Fermi level rises through the gap, the defect's charge goes from 0 to −1, then −2. (0/−1) isn't settled: at a charge of 0, a further hole may well be held like the one before it, but this method can't show by how much. (−1/−2) lies 0.41 eV above the valence-band top and 0.94 eV below the conduction-band bottom. It isn't known whether the defect can turn positive.", "Counting from the valence-band top, the study from r²SCAN's energies, in the same gap, has (0/−1) shallow, about 0.03 eV from the valence-band top by a hydrogen-like model; (−1/−2) shallow, about 0.12 eV from the valence-band top by a hydrogen-like model.", "At a charge of −2, it has 4 Ga at 2.09 Å, where As had 4 Ga at 2.45 Å. At a charge of −1, with one unpaired electron and 41% of the atoms' spin on one B, five As and two Ga, it has 4 Ga at 2.10 Å, where As had 4 Ga at 2.45 Å.", "The defect's own relaxation in HSE06 gained 0.01 eV at 0, 0.01 eV at −1 and 0.00 eV at −2. At a charge of −1 a carrier has a wide orbital, which in so small a cell gains up to 0.11 eV too much by exchange with itself, so it may be bound that much less.", "The following capture's numbers are only for information, and aren't settled, since a carrier has a wide orbital, which so small a cell confines. At a charge of −1 the defect can capture an electron from the conduction-band bottom, which frees 0.94 eV. The atoms then move, by 0.9 amu^½ Å in mass-weighted distance, and give 0.08 eV to phonons, so the emission peaks at 0.86 eV. Of that relaxation, 0.04 eV is the correction for the cell's size, mostly for the ions' polarisation beyond it. The motion and its forces are only those within the cell. They relax too little within the cell for the phonons' energy to be told from noise, but by a classical estimate the band is 0.15 eV wide at half its height at 300 K. As it came, that energy is 38 meV, for a Huang–Rhys factor of 2.2, which is only for information. The two states' parabolas cross 2.2 eV up, which is the classical barrier to capture without light. Any error in HSE06's gap passes into these energies.", "These further numbers aren't settled. By HSE06's own states, at 0, −1 and −2, (0/−1) lies 0.97 eV inside the valence band. The energy of so spread a hole depends on the cell. At its one k-point, the perfect crystal's highest filled level lies 0.19 eV below the valence-band top, and the hole gains up to 0.11 eV by exchange with itself."], "on DD-RSH-CAM": ["Our DFT code then relaxed the perfect cell and three of the defect's structures in DD-RSH-CAM, on the same lattice. The perfect cell's atoms hardly moved. The valence-band top is the perfect cell's highest level, moved by DD-RSH-CAM's step from its k-point to the true top, and the gap of 1.6 eV is DD-RSH-CAM's by our DFT code. DD-RSH-CAM's share of exact exchange falls from 100% at short range to 9% at long range, which is the inverse of the crystal's electronic permittivity, and is half way between at 0.4 Å.", "A carrier is widely spread in the hybrid. In so small a cell such a hole's exchange with itself and the size correction tend to make its level too deep, and it may really be shallow.", "At each structure's end our DFT code searched for a lower electronic state, with the net spin free. The atoms were held in that search, so it can miss a state that is lower only once they have moved. For the states that count it found none more than 0.03 eV lower.", "With r²SCAN, VASP also relaxed the states that are stable or nearly so in a larger supercell, of 128 atoms whose images lie 16.0 Å apart, and corrected them likewise. That changed their energies by −0.04 eV at −2. In that cell they and the perfect crystal were last relaxed with four k-points in place of one, which by itself changed their energies by up to 0.01 eV. DD-RSH-CAM wasn't run in that cell, and its energies at those charges are given the same changes. Any other charge takes the change of the nearest one that was repeated.", "As the Fermi level rises through the gap, the defect's charge goes from 0 to −1, then −2. (0/−1) isn't settled: at a charge of 0, a further hole may well be held like the one before it, but this method can't show by how much. (−1/−2) lies 0.49 eV above the valence-band top and 1.08 eV below the conduction-band bottom. It isn't known whether the defect can turn positive.", "Counting from the valence-band top, the study from r²SCAN's energies, in HSE06's gap of 1.4 eV, has (0/−1) shallow, about 0.03 eV from the valence-band top by a hydrogen-like model; (−1/−2) shallow, about 0.12 eV from the valence-band top by a hydrogen-like model.", "At a charge of −2, it has 4 Ga at 2.09 Å, where As had 4 Ga at 2.45 Å. At a charge of −1, with one unpaired electron and 34% of the atoms' spin on one B, three As and two Ga, it has 4 Ga at 2.10 Å, where As had 4 Ga at 2.45 Å.", "The defect's own relaxation in DD-RSH-CAM gained 0.01 eV at 0, 0.01 eV at −1 and 0.01 eV at −2. At a charge of −1 a carrier has a wide orbital, which in so small a cell gains up to 0.15 eV too much by exchange with itself, so it may be bound that much less.", "The following capture's numbers are only for information, and aren't settled, since a carrier has a wide orbital, which so small a cell confines. At a charge of −1 the defect can capture an electron from the conduction-band bottom, which frees 1.08 eV. The atoms then move, by 1.0 amu^½ Å in mass-weighted distance, and give 0.08 eV to phonons, so the emission peaks at 1.00 eV. Of that relaxation, 0.04 eV is the correction for the cell's size, mostly for the ions' polarisation beyond it. The motion and its forces are only those within the cell. They relax too little within the cell for the phonons' energy to be told from noise, but by a classical estimate the band is 0.15 eV wide at half its height at 300 K. As it came, that energy is 39 meV, for a Huang–Rhys factor of 2.1, which is only for information. The two states' parabolas cross 3.1 eV up, which is the classical barrier to capture without light. Any error in DD-RSH-CAM's gap passes into these energies.", "These further numbers aren't settled. By DD-RSH-CAM's own states, at 0, −1 and −2, (0/−1) lies 0.91 eV inside the valence band. The energy of so spread a hole depends on the cell. At its one k-point, the perfect crystal's highest filled level lies 0.17 eV below the valence-band top, and the hole gains up to 0.15 eV by exchange with itself."]}, "run_times": ["HSE06 single point, with a search for lower states, in our DFT code (54 atoms): 153 s on 8 vCPUs (AMD EPYC).", "HSE06 relaxation, with a search for lower states, in our DFT code (54 atoms): 97 s on 8 vCPUs (AMD EPYC).", "HSE06 band edges of the host in our DFT code (2 atoms): 4 s on 16 vCPUs (AMD EPYC).", "HSE06 relaxation, with a search for lower states, in our DFT code, 3 runs (54 atoms): 14 to 21 s each on one H200.", "DD-RSH-CAM single point, with a search for lower states, in our DFT code (54 atoms): 197 s on 8 vCPUs (AMD EPYC).", "DD-RSH-CAM relaxation, with a search for lower states, in our DFT code (54 atoms): 93 s on 8 vCPUs (AMD EPYC).", "DD-RSH-CAM band edges of the host in our DFT code (2 atoms): 6 s on 16 vCPUs (AMD EPYC).", "DD-RSH-CAM relaxation, with a search for lower states, in our DFT code, 3 runs (54 atoms): 17 to 27 s each on one H200.", "HSE06 single point, with a search for lower states, in our DFT code (54 atoms): 9 s on one H200.", "DD-RSH-CAM single point, with a search for lower states, in our DFT code (54 atoms): 14 s on one H200.", "HSE06 single point of a reference in our DFT code, 2 runs (2 to 12 atoms): 18 to 28 s each on 8 vCPUs (AMD EPYC).", "r²SCAN single point, with a search for lower states, in our DFT code, 2 runs (54 atoms): 32 to 73 s each on 8 vCPUs (AMD EPYC, Intel Xeon).", "r²SCAN single point of a reference in our DFT code, 2 runs (2 to 12 atoms): 3 to 5 s each on 8 vCPUs (AMD EPYC)."]}